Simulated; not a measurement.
{"formula": "TiTa2Rh", "space_group": "P4mm", "property": "orbital make-up of the electronic states", "method": {"name": "r²SCAN, with Löwdin's projections of the states", "program": "our DFT code", "known_error": "In our tests on 61 crystals, our DFT code and VASP agreed within 0.05 eV on a centre and 1 point on a share nine times in ten, but another choice of orbitals often changes a share by 10 to 60% of itself, and typically moves a centre by 0.1 eV, or by 0.3 for an early metal's d and 0.7 for a metal's p."}, "notes": ["Our DFT code projects the states on free atoms' orbitals, made orthogonal by Löwdin's method, and our own script averages over energy, so counts and shares are approximate.", "A shell's centre is the mean energy of the middle 80% of its filled states, over all its element's atoms, and its marks are the means around their 10% and 90% points. Its count includes its share of the bonds, so a formally empty shell has one too.", "Energies are from the Fermi level, and states are counted down to −12 eV, or −17 for Ti 3d and Ta 5d. A shell may have gaps between its marks, so its centre is a mean and needn't be a level. Weight in a distant band can pull a mark far out, and the centre too.", "Densities of states are of both spins, and are converged to about 5%, except beside narrow peaks and in dips. Those at the Fermi level are averaged over about 0.1 eV, so beside a steep edge they take in its tail.", "The rest of the states lies in shells that aren't named, such as most elements' outer s, or in no orbital, as between the atoms. Most metals' empty p shells aren't projected on, so their neighbours' counts and shares take in part of that weight.", "These states are calculated without spin–orbit coupling, which would split Ta 5d."], "structure": {"cell": {"a": 3.176, "c": 6.519}, "sites": [["Ti", "1a", 0, 0, 0], ["Ta", "1a", 0, 0, 0.4847], ["Ta", "1b", 0.5, 0.5, 0.7478], ["Rh", "1b", 0.5, 0.5, 0.2427]], "relaxed_in": "r²SCAN", "starting_structure": "a calculated one from the Alexandria database"}, "values": {"filled_shells": {"Ti 3d": {"electrons_per_atom": 2.8, "centre_eV": -1.71, "lower_mark_eV": -4.0, "upper_mark_eV": -0.4}, "Ta 5d": {"electrons_per_atom": 4.0, "centre_eV": -2.28, "lower_mark_eV": -4.6, "upper_mark_eV": -0.6}, "Rh 4d": {"electrons_per_atom": 8.3, "centre_eV": -3.43, "lower_mark_eV": -4.8, "upper_mark_eV": -1.6}}, "states_at_the_fermi_level_per_eV_per_atom": 0.56, "mean_states_per_eV_per_atom_in_ranges_from_the_fermi_level": {"−1.5 to 0 eV": 0.95, "−0.3 to 0 eV": 0.63, "0 to 0.3 eV": 0.59, "0 to 1.5 eV": 0.96}, "shares_at_the_fermi_level_percent": {"Ta 5d": 47, "Ti 3d": 24, "Rh 4d": 16, "the rest": 13}, "states_at_the_fermi_level_per_eV_per_atom_of_its_element": {"Ti 3d": 0.53, "Ta 5d": 0.52, "Rh 4d": 0.36}}, "ground_state": {"method": "r²SCAN", "program": "our DFT code", "energy_above_hull_meV_per_atom": 55, "magnetic_order": "none"}, "notes_on_the_results": {"notes": ["Within 1.5 eV of the Fermi level the density of states, per eV and atom and averaged over about 0.1 eV, is highest (1.40) at +1.00 eV. Within 1.5 eV of the Fermi level it is lowest (0.54) at +0.05 eV."]}, "run_times": {"this_property": ["Our DFT code, r²SCAN single point with density of states (4 atoms, 726 k-points, 4,410-point k-mesh for the density of states): 37 s on 4 vCPUs (AMD EPYC)."]}}